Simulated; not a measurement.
{"material": "amorphous Si₁O₀.₄₄N₁.₀₄ on InGaAs₂", "family": "amorphous insulators on silicon, germanium and other cubic channels", "design": {"channel": "InGaAs2", "host": "Si", "guest": null, "share": 0.5, "nitrogen": 0.7}, "what": "one periodic stack of amorphous Si₁O₀.₄₄N₁.₀₄ and InGaAs₂(001), with two interfaces", "formula": "Ga24In24As40N82O35Si73", "method": "A stack is periodic, with two abrupt interfaces on InGaAs₂(001), and has no native oxide, interlayer, hydrogen or fixed charge. Both of the channel's faces end in Ga and In. The insulator has just enough extra anions to take the electrons of the faces' cut bonds. The channel is an unstrained, ordered cell of eight atoms, and not a random alloy. The insulator was melted and quenched between the faces by the learned potential PET-MAD, with every mass set to 25 u, under restraints that keep the channel whole, its back bonds free of anions, the anions apart and the film unpolarised. Then r²SCAN relaxed it for up to about eight steps at one k-point, with the channel's inner planes held, and lined up the two sides by the potentials at their atoms. The insulator's edges are medians over 5 cells of the glass alone, which PET-MAD quenched and r²SCAN relaxed. They are from PBE0 with 1/ε∞ of exact exchange, in one snapshot of PET-MAD's zero-point and 300 K vibrations. The channel's edges are HSE06's at r²SCAN's lattice, with the valence edge raised as spin–orbit coupling raises r²SCAN's. The code is our DFT code, but for the channel's lattice and spin–orbit shift and the glass's ε∞, which are VASP's.", "check_against_measurements": {"summary": "This method failed its check, against internal photoemission from one group on 12 channels and photoemission from seven groups on silicon. Between channels, a change in the insulator's conduction edge over the channel's valence edge was 0.68 eV off (root mean square), where 0.5 was allowed and predicting no change gives 0.70. A change of insulator was 0.69 eV off for electrons, against 0.64, and 0.87 for holes, against 0.92. Without silica, both were about twice as far off as predicting no change. Against internal photoemission, the conduction edges of insulators other than silica lay 0.5 eV too low on silicon, on average, and 0.5 eV too high on germanium. Barriers for holes were 0.7 eV too high on average, and Al₂O₃'s and HfO₂'s on silicon 0.9 to 2.3 eV too high. Nine of the alloy channels weren't compared, SiGe among them. The channel's gap, which the barrier for electrons subtracts, is unchecked, as are the density, the permittivity and the bonds.", "properties": {}}, "caveats": ["The potential feels no long-range field, and it sets where the ions near the interface end up, and so the interface's dipole. Melting eight pairs again in r²SCAN moved their mean barriers by up to 0.7 eV, and the standard errors leave that out.", "A stack has a gap if r²SCAN gives it over 0.3 eV at its one k-point. The others are averaged in, and the mean is unsound if they are the majority.", "By our own rule, a cell is partly crystallised if its cations' strongest Bragg peak is over half a perfect crystal's. Glassy ones have 0.15 to 0.4 of it, and some lie between.", "The hybrid's gaps of these glasses can miss those of real films by about 2 eV either way. Silica's is 9.9 eV against a measured 8.9 (Afanas'ev and Stesmans, 2000)."], "this_stack": {"electron_barrier_ev": null, "hole_barrier_ev": null, "r2scan_gap_at_one_k_point_ev": 0.029}, "mean_of_all_stacks": {"electron_barrier_ev": null, "hole_barrier_ev": null, "percent_with_a_gap": 20.0}, "partly_crystallised": false, "strongest_bragg_peak_of_the_cations": 0.141, "mean_atom_of_the_channel_faces": {"bonds_to_insulator_anions": 1.688, "bonds_to_insulator_cations": 0.188, "bonds_along_the_face": 0.125, "share_with_under_four_bonds": 0.312}, "largest_force_left_ev_angstrom": 0.145, "quench_ps": 13.8, "structure_from_learned_potential": {"lattice_angstrom": [[11.782, 0.0, 0.0], [0.0, 11.782, 0.0], [0.0, 0.0, 33.823]], "sites_fractional": [["Ga", 0.9842, 0.9979, 0.4396], ["In", 0.2235, 0.2435, 0.4384], ["Ga", 0.9511, 0.4812, 0.4209], ["In", 0.2617, 0.7727, 0.4245], ["Ga", 0.4926, 0.0073, 0.4222], ["In", 0.798, 0.3103, 0.4231], ["Ga", 0.4818, 0.4305, 0.4399], ["In", 0.729, 0.7963, 0.4456], ["As", 0.1069, 0.3746, 0.3898], ["As", 0.3694, 0.139, 0.3894], ["As", 0.0979, 0.8767, 0.3898], ["As", 0.3954, 0.6181, 0.3954], ["As", 0.6051, 0.3584, 0.3887], ["As", 0.8828, 0.1236, 0.3928], ["As", 0.6162, 0.8789, 0.3852], ["As", 0.8572, 0.6447, 0.3932], ["Ga", 0.9996, 0.2448, 0.3477], ["In", 0.243, 0.9961, 0.3486], ["Ga", 0.9924, 0.7451, 0.3484], ["In", 0.2537, 0.5043, 0.3506], ["Ga", 0.493, 0.2437, 0.345], ["In", 0.7542, 0.0038, 0.347], ["Ga", 0.4963, 0.7436, 0.3485], ["In", 0.7427, 0.5023, 0.3487], ["As", 0.1151, 0.125, 0.3048], ["As", 0.385, 0.375, 0.3048], ["As", 0.1151, 0.625, 0.3048], ["As", 0.385, 0.875, 0.3048], ["As", 0.6151, 0.125, 0.3048], ["As", 0.885, 0.375, 0.3048], ["As", 0.6151, 0.625, 0.3048], ["As", 0.885, 0.875, 0.3048], ["Ga", 0.0, 0.0, 0.2612], ["In", 0.25, 0.25, 0.2612], ["Ga", 0.0, 0.5, 0.2612], ["In", 0.25, 0.75, 0.2612], ["Ga", 0.5, 0.0, 0.2612], ["In", 0.75, 0.25, 0.2612], ["Ga", 0.5, 0.5, 0.2612], ["In", 0.75, 0.75, 0.2612], ["As", 0.1151, 0.375, 0.2177], ["As", 0.385, 0.125, 0.2177], ["As", 0.1151, 0.875, 0.2177], ["As", 0.385, 0.625, 0.2177], ["As", 0.6151, 0.375, 0.2177], ["As", 0.885, 0.125, 0.2177], ["As", 0.6151, 0.875, 0.2177], ["As", 0.885, 0.625, 0.2177], ["Ga", 0.0, 0.25, 0.1742], ["In", 0.25, 0.0, 0.1742], ["Ga", 0.0, 0.75, 0.1742], ["In", 0.25, 0.5, 0.1742], ["Ga", 0.5, 0.25, 0.1742], ["In", 0.75, 0.0, 0.1742], ["Ga", 0.5, 0.75, 0.1742], ["In", 0.75, 0.5, 0.1742], ["As", 0.1151, 0.125, 0.1306], ["As", 0.385, 0.375, 0.1306], ["As", 0.1151, 0.625, 0.1306], ["As", 0.385, 0.875, 0.1306], ["As", 0.6151, 0.125, 0.1306], ["As", 0.885, 0.375, 0.1306], ["As", 0.6151, 0.625, 0.1306], ["As", 0.885, 0.875, 0.1306], ["Ga", 0.9959, 0.0042, 0.0868], ["In", 0.2473, 0.2509, 0.0855], ["Ga", 0.008, 0.4913, 0.0884], ["In", 0.2468, 0.7502, 0.0878], ["Ga", 0.5079, 0.0044, 0.0868], ["In", 0.7594, 0.2361, 0.0832], ["Ga", 0.5096, 0.4977, 0.0879], ["In", 0.7562, 0.7464, 0.0854], ["As", 0.155, 0.4153, 0.0452], ["As", 0.3913, 0.1311, 0.0423], ["As", 0.1201, 0.8842, 0.0452], ["As", 0.4015, 0.6349, 0.0478], ["As", 0.6343, 0.3869, 0.0411], ["As", 0.9098, 0.1301, 0.0379], ["As", 0.6417, 0.8958, 0.043], ["As", 0.9069, 0.6199, 0.0466], ["Ga", 0.0711, 0.3423, 0.9864], ["In", 0.297, 0.9571, 0.0052], ["Ga", 0.0413, 0.7319, 0.0026], ["In", 0.2982, 0.5581, 0.9864], ["Ga", 0.4649, 0.3083, 0.0114], ["In", 0.8185, 0.9747, 0.9918], ["Ga", 0.4708, 0.8108, 0.0207], ["In", 0.7912, 0.4993, 0.9955], ["Si", 0.8107, 0.9746, 0.6765], ["N", 0.5933, 0.7928, 0.6729], ["O", 0.7413, 0.076, 0.5174], ["N", 0.5828, 0.2371, 0.5183], ["N", 0.6046, 0.4623, 0.9103], ["N", 0.9183, 0.0724, 0.6788], ["O", 0.8976, 0.7934, 0.9819], ["O", 0.3173, 0.9723, 0.5768], ["Si", 0.7155, 0.548, 0.9059], ["N", 0.0944, 0.0741, 0.8824], ["N", 0.99, 0.5357, 0.5498], ["N", 0.1775, 0.7185, 0.5533], ["O", 0.423, 0.6032, 0.9364], ["N", 0.6021, 0.2829, 0.8092], ["N", 0.2979, 0.966, 0.7635], ["N", 0.356, 0.407, 0.9006], ["N", 0.7794, 0.2056, 0.7543], ["N", 0.0319, 0.6652, 0.8426], ["Si", 0.4989, 0.6853, 0.5135], ["Si", 0.0905, 0.7873, 0.8568], ["N", 0.7213, 0.9595, 0.9381], ["Si", 0.766, 0.7684, 0.8628], ["O", 0.5771, 0.1418, 0.7371], ["Si", 0.2911, 0.3982, 0.8551], ["Si", 0.0998, 0.08, 0.5059], ["N", 0.5315, 0.06, 0.5543], ["N", 0.4316, 0.1683, 0.8015], ["O", 0.9776, 0.7473, 0.6001], ["N", 0.5189, 0.5891, 0.7154], ["O", 0.082, 0.3387, 0.5096], ["N", 0.2889, 0.38, 0.5394], ["N", 0.1263, 0.0921, 0.4575], ["N", 0.075, 0.4674, 0.9003], ["Si", 0.4098, 0.1946, 0.6341], ["N", 0.224, 0.9461, 0.9449], ["N", 0.9765, 0.1661, 0.8199], ["Si", 0.2128, 0.1314, 0.8593], ["Si", 0.1984, 0.9484, 0.6588], ["N", 0.168, 0.2917, 0.9434], ["O", 0.4976, 0.9549, 0.7215], ["Si", 0.5205, 0.5508, 0.5872], ["Si", 0.5703, 0.4705, 0.7428], ["Si", 0.1206, 0.8174, 0.517], ["N", 0.8995, 0.874, 0.6502], ["Si", 0.8662, 0.8532, 0.6009], ["N", 0.5731, 0.6559, 0.556], ["N", 0.2799, 0.216, 0.6468], ["Si", 0.4685, 0.312, 0.793], ["O", 0.1446, 0.0692, 0.6859], ["N", 0.8216, 0.3311, 0.8209], ["Si", 0.3678, 0.9132, 0.7227], ["N", 0.7586, 0.3875, 0.5388], ["Si", 0.0409, 0.3552, 0.7238], ["Si", 0.9621, 0.308, 0.8053], ["Si", 0.1662, 0.9596, 0.7868], ["N", 0.2012, 0.1043, 0.8064], ["N", 0.1563, 0.8113, 0.6645], ["O", 0.5678, 0.5173, 0.7894], ["Si", 0.4518, 0.9853, 0.5862], ["Si", 0.9647, 0.7532, 0.8002], ["N", 0.4279, 0.2567, 0.5888], ["Si", 0.6966, 0.0844, 0.7527], ["Si", 0.4456, 0.7044, 0.9025], ["N", 0.9413, 0.4167, 0.9697], ["N", 0.8533, 0.0267, 0.8677], ["N", 0.0054, 0.2175, 0.6383], ["O", 0.4066, 0.6502, 0.7889], ["N", 0.8425, 0.4756, 0.8966], ["N", 0.8828, 0.1885, 0.5707], ["Si", 0.4, 0.3886, 0.5714], ["N", 0.3394, 0.3893, 0.459], ["Si", 0.5453, 0.2021, 0.5666], ["N", 0.8695, 0.8991, 0.4687], ["Si", 0.0673, 0.143, 0.7835], ["N", 0.3616, 0.3847, 0.981], ["N", 0.4786, 0.9814, 0.9227], ["O", 0.5751, 0.7795, 0.7533], ["Si", 0.2656, 0.7157, 0.688], ["O", 0.716, 0.6416, 0.8675], ["N", 0.9572, 0.9933, 0.9404], ["N", 0.1, 0.8615, 0.8151], ["O", 0.3727, 0.677, 0.6585], ["O", 0.4559, 0.0649, 0.6252], ["Si", 0.6212, 0.3814, 0.519], ["N", 0.7498, 0.2311, 0.6723], ["O", 0.7846, 0.596, 0.5763], ["Si", 0.6071, 0.9096, 0.9114], ["O", 0.9553, 0.4997, 0.4739], ["O", 0.213, 0.5092, 0.8422], ["N", 0.3771, 0.5944, 0.5091], ["N", 0.4576, 0.6013, 0.8654], ["O", 0.9599, 0.094, 0.5069], ["Si", 0.8628, 0.0735, 0.5406], ["N", 0.5462, 0.0006, 0.4762], ["Si", 0.5726, 0.1459, 0.825], ["Si", 0.1906, 0.0232, 0.5703], ["N", 0.3255, 0.0572, 0.878], ["Si", 0.044, 0.6211, 0.7206], ["Si", 0.4812, 0.2233, 0.717], ["O", 0.0667, 0.022, 0.7595], ["N", 0.2021, 0.2793, 0.8632], ["N", 0.57, 0.7528, 0.4757], ["N", 0.659, 0.2211, 0.5985], ["Si", 0.4573, 0.5505, 0.8179], ["Si", 0.6033, 0.0867, 0.5111], ["Si", 0.8946, 0.2157, 0.6708], ["Si", 0.3169, 0.3164, 0.9395], ["Si", 0.7757, 0.3058, 0.7164], ["N", 0.7503, 0.6208, 0.9493], ["N", 0.8391, 0.8206, 0.8201], ["O", 0.5562, 0.7765, 0.9165], ["N", 0.8526, 0.7997, 0.9024], ["Si", 0.875, 0.8448, 0.5154], ["O", 0.3223, 0.9518, 0.6784], ["N", 0.1028, 0.8339, 0.902], ["N", 0.6695, 0.8833, 0.8637], ["Si", 0.0076, 0.7645, 0.655], ["O", 0.3896, 0.5068, 0.5979], ["Si", 0.4633, 0.6947, 0.748], ["Si", 0.6293, 0.8725, 0.6302], ["N", 0.1828, 0.6995, 0.9716], ["N", 0.0463, 0.2766, 0.7657], ["Si", 0.1707, 0.2969, 0.5451], ["N", 0.879, 0.9361, 0.5586], ["Si", 0.9604, 0.1285, 0.8678], ["O", 0.186, 0.6265, 0.71], ["Si", 0.9576, 0.4977, 0.9287], ["Si", 0.0783, 0.5253, 0.8522], ["Si", 0.7073, 0.7051, 0.564], ["Si", 0.6468, 0.1615, 0.6465], ["N", 0.9967, 0.4266, 0.8306], ["N", 0.6754, 0.0477, 0.8022], ["N", 0.729, 0.9608, 0.722], ["N", 0.1741, 0.1518, 0.5437], ["Si", 0.2359, 0.1988, 0.6913], ["N", 0.5198, 0.2194, 0.6678], ["N", 0.9142, 0.3266, 0.7018], ["Si", 0.0966, 0.3187, 0.8997], ["N", 0.9949, 0.7016, 0.7579], ["N", 0.7288, 0.8022, 0.6008], ["Si", 0.7588, 0.9618, 0.8337], ["Si", 0.4723, 0.497, 0.9043], ["O", 0.0986, 0.3336, 0.5835], ["N", 0.4784, 0.3519, 0.7428], ["O", 0.1716, 0.5275, 0.4939], ["Si", 0.7753, 0.2875, 0.5775], ["Si", 0.3428, 0.9432, 0.9101], ["Si", 0.723, 0.3112, 0.7863], ["O", 0.9723, 0.6333, 0.9391], ["Si", 0.0864, 0.9763, 0.9206], ["N", 0.2062, 0.7693, 0.4815], ["O", 0.5664, 0.5903, 0.6315], ["Si", 0.0425, 0.0852, 0.6502], ["N", 0.3375, 0.1722, 0.7278], ["Si", 0.2892, 0.7129, 0.518], ["Si", 0.9769, 0.2827, 0.5957], ["N", 0.9886, 0.7597, 0.521], ["N", 0.5351, 0.4319, 0.5567], ["Si", 0.3279, 0.1084, 0.7745], ["O", 0.5157, 0.8727, 0.6023], ["N", 0.3565, 0.771, 0.7244], ["N", 0.4086, 0.8034, 0.521], ["N", 0.1287, 0.008, 0.6177], ["Si", 0.4546, 0.1143, 0.9001], ["Si", 0.2089, 0.7908, 0.9347], ["N", 0.7044, 0.4063, 0.7429], ["N", 0.978, 0.649, 0.6779], ["N", 0.6915, 0.0068, 0.6445], ["N", 0.128, 0.9545, 0.5311], ["O", 0.5978, 0.4473, 0.4778], ["N", 0.3951, 0.4129, 0.8194], ["N", 0.8716, 0.382, 0.601], ["Si", 0.6072, 0.8695, 0.7176], ["Si", 0.8589, 0.7153, 0.9434], ["Si", 0.8463, 0.9472, 0.9117], ["Si", 0.5116, 0.6598, 0.6691], ["Si", 0.0487, 0.4758, 0.5065], ["Si", 0.2998, 0.4707, 0.4983], ["O", 0.1484, 0.2999, 0.7013], ["O", 0.7637, 0.7612, 0.5238], ["N", 0.5655, 0.1378, 0.8729], ["O", 0.3937, 0.8897, 0.4421], ["O", 0.0435, 0.4864, 0.7341], ["Si", 0.854, 0.483, 0.5646], ["N", 0.9592, 0.265, 0.8889], ["Si", 0.4771, 0.868, 0.4813], ["N", 0.3312, 0.7953, 0.9049], ["Si", 0.8859, 0.3799, 0.8637], ["Si", 0.0369, 0.6749, 0.5587], ["O", 0.398, 0.2022, 0.9333]]}, "structure_after_r2scan": {"lattice_angstrom": [[11.782, 0.0, 0.0], [0.0, 11.782, 0.0], [0.0, 0.0, 33.823]], "sites_fractional": [["Ga", 0.9808, 0.9887, 0.4448], ["In", 0.222, 0.2312, 0.4428], ["Ga", 0.9808, 0.4971, 0.4203], ["In", 0.2532, 0.7692, 0.4268], ["Ga", 0.4883, 0.997, 0.4238], ["In", 0.7518, 0.2609, 0.4248], ["Ga", 0.4701, 0.4331, 0.4432], ["In", 0.7159, 0.7958, 0.4505], ["As", 0.1147, 0.3676, 0.391], ["As", 0.3709, 0.1359, 0.392], ["As", 0.0946, 0.8784, 0.3909], ["As", 0.3915, 0.6168, 0.3974], ["As", 0.5983, 0.3727, 0.389], ["As", 0.8913, 0.1205, 0.3945], ["As", 0.6155, 0.873, 0.3867], ["As", 0.8644, 0.647, 0.3965], ["Ga", 0.0005, 0.2503, 0.3471], ["In", 0.2439, 0.9959, 0.3494], ["Ga", 0.9942, 0.746, 0.348], ["In", 0.2544, 0.5047, 0.3505], ["Ga", 0.4917, 0.2413, 0.3457], ["In", 0.7513, 0.0015, 0.3476], ["Ga", 0.4938, 0.7411, 0.3491], ["In", 0.7525, 0.507, 0.3492], ["As", 0.1151, 0.125, 0.3048], ["As", 0.385, 0.375, 0.3048], ["As", 0.1151, 0.625, 0.3048], ["As", 0.385, 0.875, 0.3048], ["As", 0.6151, 0.125, 0.3048], ["As", 0.885, 0.375, 0.3048], ["As", 0.6151, 0.625, 0.3048], ["As", 0.885, 0.875, 0.3048], ["Ga", 0.0, 0.0, 0.2612], ["In", 0.25, 0.25, 0.2612], ["Ga", 0.0, 0.5, 0.2612], ["In", 0.25, 0.75, 0.2612], ["Ga", 0.5, 0.0, 0.2612], ["In", 0.75, 0.25, 0.2612], ["Ga", 0.5, 0.5, 0.2612], ["In", 0.75, 0.75, 0.2612], ["As", 0.1151, 0.375, 0.2177], ["As", 0.385, 0.125, 0.2177], ["As", 0.1151, 0.875, 0.2177], ["As", 0.385, 0.625, 0.2177], ["As", 0.6151, 0.375, 0.2177], ["As", 0.885, 0.125, 0.2177], ["As", 0.6151, 0.875, 0.2177], ["As", 0.885, 0.625, 0.2177], ["Ga", 0.0, 0.25, 0.1742], ["In", 0.25, 0.0, 0.1742], ["Ga", 0.0, 0.75, 0.1742], ["In", 0.25, 0.5, 0.1742], ["Ga", 0.5, 0.25, 0.1742], ["In", 0.75, 0.0, 0.1742], ["Ga", 0.5, 0.75, 0.1742], ["In", 0.75, 0.5, 0.1742], ["As", 0.1151, 0.125, 0.1306], ["As", 0.385, 0.375, 0.1306], ["As", 0.1151, 0.625, 0.1306], ["As", 0.385, 0.875, 0.1306], ["As", 0.6151, 0.125, 0.1306], ["As", 0.885, 0.375, 0.1306], ["As", 0.6151, 0.625, 0.1306], ["As", 0.885, 0.875, 0.1306], ["Ga", 0.9963, 0.0055, 0.0858], ["In", 0.2491, 0.2483, 0.0855], ["Ga", 0.0085, 0.4897, 0.0891], ["In", 0.2483, 0.7489, 0.0876], ["Ga", 0.5075, 0.0016, 0.087], ["In", 0.7596, 0.2368, 0.0831], ["Ga", 0.5072, 0.4978, 0.088], ["In", 0.7551, 0.7455, 0.0858], ["As", 0.1456, 0.4056, 0.0441], ["As", 0.3874, 0.1219, 0.042], ["As", 0.1112, 0.8748, 0.0454], ["As", 0.3976, 0.6295, 0.0467], ["As", 0.6246, 0.3794, 0.0421], ["As", 0.906, 0.1298, 0.0359], ["As", 0.6375, 0.891, 0.043], ["As", 0.8979, 0.6117, 0.0477], ["Ga", 0.0502, 0.3154, 0.9892], ["In", 0.2855, 0.9502, 0.0051], ["Ga", 0.0287, 0.7199, 0.0033], ["In", 0.2814, 0.543, 0.9888], ["Ga", 0.4574, 0.2973, 0.011], ["In", 0.8091, 0.9656, 0.9919], ["Ga", 0.4643, 0.8072, 0.0185], ["In", 0.7765, 0.4878, 0.9977], ["Si", 0.7966, 0.9564, 0.6796], ["N", 0.5786, 0.7752, 0.6755], ["O", 0.7326, 0.0641, 0.5206], ["N", 0.5709, 0.2228, 0.5207], ["N", 0.5868, 0.4476, 0.9134], ["N", 0.9039, 0.0538, 0.6813], ["O", 0.8843, 0.7798, 0.9829], ["O", 0.306, 0.9586, 0.5828], ["Si", 0.6991, 0.5313, 0.9086], ["N", 0.0775, 0.0559, 0.8834], ["N", 0.9742, 0.5191, 0.5483], ["N", 0.1655, 0.702, 0.5549], ["O", 0.4048, 0.5875, 0.9383], ["N", 0.5844, 0.2631, 0.8116], ["N", 0.2784, 0.9472, 0.7648], ["N", 0.338, 0.3903, 0.9028], ["N", 0.7628, 0.1872, 0.757], ["N", 0.0166, 0.6466, 0.8438], ["Si", 0.4865, 0.6737, 0.5155], ["Si", 0.0746, 0.7685, 0.8583], ["N", 0.705, 0.9418, 0.9394], ["Si", 0.7503, 0.7495, 0.8641], ["O", 0.5618, 0.1235, 0.7385], ["Si", 0.2738, 0.3806, 0.8573], ["Si", 0.0932, 0.0682, 0.5102], ["N", 0.5173, 0.0455, 0.5555], ["N", 0.4144, 0.1486, 0.8034], ["O", 0.9659, 0.7285, 0.6024], ["N", 0.5038, 0.5702, 0.7175], ["O", 0.071, 0.3183, 0.5127], ["N", 0.2755, 0.3686, 0.5417], ["N", 0.1208, 0.0838, 0.4618], ["N", 0.058, 0.4486, 0.9023], ["Si", 0.3972, 0.1802, 0.6363], ["N", 0.2074, 0.9302, 0.9456], ["N", 0.9594, 0.1493, 0.8221], ["Si", 0.1954, 0.1143, 0.8607], ["Si", 0.1851, 0.9303, 0.661], ["N", 0.1517, 0.2725, 0.9458], ["O", 0.4817, 0.9352, 0.7251], ["Si", 0.5088, 0.5371, 0.5891], ["Si", 0.5544, 0.4517, 0.7453], ["Si", 0.109, 0.8042, 0.5196], ["N", 0.8864, 0.8541, 0.6533], ["Si", 0.8541, 0.8364, 0.6039], ["N", 0.5609, 0.6423, 0.5577], ["N", 0.2653, 0.1892, 0.6482], ["Si", 0.4508, 0.2933, 0.7952], ["O", 0.1305, 0.0498, 0.6886], ["N", 0.8038, 0.3123, 0.8237], ["Si", 0.352, 0.8938, 0.7247], ["N", 0.7466, 0.3717, 0.5411], ["Si", 0.0265, 0.3359, 0.7256], ["Si", 0.9443, 0.2907, 0.8072], ["Si", 0.1467, 0.9417, 0.7881], ["N", 0.183, 0.0858, 0.808], ["N", 0.1428, 0.7927, 0.667], ["O", 0.5514, 0.4983, 0.7919], ["Si", 0.4424, 0.9704, 0.5888], ["Si", 0.9502, 0.738, 0.8018], ["N", 0.4142, 0.2437, 0.591], ["Si", 0.68, 0.0663, 0.7549], ["Si", 0.4283, 0.6877, 0.9041], ["N", 0.9265, 0.403, 0.9732], ["N", 0.8364, 0.0086, 0.8688], ["N", 0.9913, 0.1998, 0.641], ["O", 0.3894, 0.6308, 0.7908], ["N", 0.8253, 0.4561, 0.9], ["N", 0.8724, 0.1754, 0.5735], ["Si", 0.3881, 0.3756, 0.5734], ["N", 0.3316, 0.3787, 0.4619], ["Si", 0.532, 0.1874, 0.5691], ["N", 0.8622, 0.8908, 0.4721], ["Si", 0.0487, 0.1257, 0.7855], ["N", 0.3485, 0.3708, 0.9825], ["N", 0.4616, 0.9642, 0.9241], ["O", 0.5591, 0.7596, 0.756], ["Si", 0.2526, 0.6968, 0.6895], ["O", 0.7011, 0.6228, 0.8698], ["N", 0.9405, 0.9768, 0.9414], ["N", 0.0787, 0.8422, 0.8161], ["O", 0.3594, 0.6582, 0.6602], ["O", 0.4551, 0.0545, 0.6266], ["Si", 0.6097, 0.3667, 0.5215], ["N", 0.7352, 0.2128, 0.6747], ["O", 0.7735, 0.5822, 0.577], ["Si", 0.5904, 0.8922, 0.9126], ["O", 0.9431, 0.4554, 0.4703], ["O", 0.1957, 0.4914, 0.8444], ["N", 0.3634, 0.5831, 0.5106], ["N", 0.4413, 0.5836, 0.8673], ["O", 0.9528, 0.0787, 0.5104], ["Si", 0.8542, 0.0598, 0.5441], ["N", 0.5444, 0.9865, 0.4778], ["Si", 0.5547, 0.126, 0.8267], ["Si", 0.1798, 0.0084, 0.5744], ["N", 0.3095, 0.0413, 0.8794], ["Si", 0.0331, 0.6009, 0.7227], ["Si", 0.4655, 0.2063, 0.7193], ["O", 0.0452, 0.0043, 0.7617], ["N", 0.1852, 0.2615, 0.8651], ["N", 0.5585, 0.7409, 0.4778], ["N", 0.6464, 0.2052, 0.6008], ["Si", 0.4402, 0.5315, 0.8199], ["Si", 0.5945, 0.0736, 0.5139], ["Si", 0.8795, 0.1969, 0.6732], ["Si", 0.3003, 0.3001, 0.9418], ["Si", 0.7603, 0.287, 0.7189], ["N", 0.7348, 0.6069, 0.9514], ["N", 0.8231, 0.8018, 0.8213], ["O", 0.5384, 0.76, 0.9185], ["N", 0.837, 0.782, 0.9037], ["Si", 0.8652, 0.8336, 0.5186], ["O", 0.3097, 0.933, 0.6801], ["N", 0.0855, 0.8162, 0.9034], ["N", 0.6538, 0.864, 0.8653], ["Si", 0.9958, 0.7484, 0.6571], ["O", 0.3778, 0.4938, 0.5997], ["Si", 0.4477, 0.675, 0.7501], ["Si", 0.6172, 0.8549, 0.6331], ["N", 0.1686, 0.6855, 0.9733], ["N", 0.03, 0.2595, 0.7679], ["Si", 0.1592, 0.2835, 0.5492], ["N", 0.8694, 0.9219, 0.5621], ["Si", 0.943, 0.1108, 0.8697], ["O", 0.1726, 0.6059, 0.711], ["Si", 0.9423, 0.4804, 0.931], ["Si", 0.0612, 0.5067, 0.8541], ["Si", 0.6953, 0.6915, 0.5658], ["Si", 0.6309, 0.1435, 0.6488], ["N", 0.9782, 0.4088, 0.8329], ["N", 0.6569, 0.0287, 0.8042], ["N", 0.7132, 0.9421, 0.7246], ["N", 0.1642, 0.1383, 0.5488], ["Si", 0.221, 0.1782, 0.693], ["N", 0.5052, 0.2068, 0.6703], ["N", 0.899, 0.3077, 0.7042], ["Si", 0.0805, 0.2999, 0.9019], ["N", 0.982, 0.6855, 0.7588], ["N", 0.7171, 0.7856, 0.6034], ["Si", 0.7417, 0.9433, 0.835], ["Si", 0.4535, 0.481, 0.9067], ["O", 0.0861, 0.3229, 0.587], ["N", 0.4615, 0.3339, 0.7454], ["O", 0.1545, 0.509, 0.4935], ["Si", 0.7632, 0.2722, 0.5802], ["Si", 0.3258, 0.9261, 0.9108], ["Si", 0.7058, 0.2926, 0.789], ["O", 0.9566, 0.6158, 0.9411], ["Si", 0.0699, 0.9588, 0.9213], ["N", 0.1939, 0.7571, 0.4834], ["O", 0.555, 0.5746, 0.6333], ["Si", 0.0276, 0.0671, 0.6529], ["N", 0.3218, 0.1535, 0.7297], ["Si", 0.278, 0.7019, 0.5199], ["Si", 0.965, 0.2695, 0.5992], ["N", 0.9769, 0.746, 0.5233], ["N", 0.5235, 0.4182, 0.5587], ["Si", 0.3104, 0.0895, 0.776], ["O", 0.5042, 0.8571, 0.6049], ["N", 0.3412, 0.7516, 0.7263], ["N", 0.3972, 0.7924, 0.5227], ["N", 0.113, 0.9888, 0.6206], ["Si", 0.437, 0.0977, 0.9021], ["Si", 0.1927, 0.7753, 0.936], ["N", 0.6876, 0.3866, 0.7455], ["N", 0.9646, 0.6314, 0.6803], ["N", 0.6796, 0.9885, 0.6471], ["N", 0.1214, 0.9407, 0.5341], ["O", 0.5897, 0.4329, 0.4799], ["N", 0.3779, 0.3943, 0.8217], ["N", 0.859, 0.3688, 0.6033], ["Si", 0.5916, 0.8503, 0.7205], ["Si", 0.8446, 0.6998, 0.9451], ["Si", 0.8294, 0.9291, 0.9125], ["Si", 0.4986, 0.642, 0.6712], ["Si", 0.0334, 0.4522, 0.5065], ["Si", 0.2857, 0.459, 0.5005], ["O", 0.1333, 0.2795, 0.7029], ["O", 0.7519, 0.7511, 0.526], ["N", 0.5496, 0.1186, 0.875], ["O", 0.3862, 0.8837, 0.4443], ["O", 0.0298, 0.4675, 0.7362], ["Si", 0.8405, 0.4671, 0.566], ["N", 0.9426, 0.2465, 0.8916], ["Si", 0.4681, 0.8574, 0.4834], ["N", 0.3138, 0.7786, 0.9057], ["Si", 0.8685, 0.3611, 0.8664], ["Si", 0.0252, 0.6575, 0.5597], ["O", 0.3827, 0.1862, 0.9353]]}, "definitions": "The barrier for holes is the channel's valence edge less the insulator's, and that for electrons is the insulator's conduction edge less the channel's. By our own rule, the glass's valence edge passes over one filled level for every 20 anions, which in oxides usually puts it 0.2 to 0.7 eV under the highest, and with nitrogen can put it further. Its conduction edge passes over up to as many empty levels that are spread over fewer than ten atoms.", "notes_on_the_results": {"why_null": "Most of this design's stacks have no gap, so charge can cross their interfaces and pin the line-up. The mean barriers are left null, as are those of each stack with no gap."}, "run_times": ["r²SCAN and HSE06 on the channel's crystal in our DFT code (8 atoms): 279 s on 16 vCPUs (AMD EPYC).", "melt, quench and vibrations of the glass with PET-MAD, 6 runs (129 atoms): 2,822 to 3,154 s each on 4 vCPUs (AMD EPYC).", "r²SCAN relaxation of the glass in our DFT code, 5 runs (129 atoms): 83 to 142 s each on 16 vCPUs (AMD EPYC, Intel Xeon).", "levels of the glass in our DFT code, once with HSE06 and twice with dielectric-dependent PBE0, 5 runs (129 atoms): 141 to 441 s each on 16 vCPUs (AMD EPYC, Intel Xeon).", "r²SCAN relaxation of the glass in our DFT code, with no result: 363 s on 16 vCPUs (Intel Xeon).", "melt and quench of the insulator on the channel with PET-MAD, 10 runs (278 atoms): 580 to 1,343 s each on 16 vCPUs (AMD EPYC, Intel Xeon).", "r²SCAN relaxation of the stack in our DFT code, 10 runs (278 atoms): 230 to 910 s each on 16 vCPUs (AMD EPYC, Intel Xeon)."]}